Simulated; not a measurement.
{"material": "amorphous SiO₂/largely crystalline HfO₂ with an oxide layer of 75% Y and 25% Li", "family": "dipole layers between amorphous silica and largely crystalline hafnia", "design": {"dopant": "Li", "codopant": "Y", "share": 75}, "added_cations_1e14_per_cm2": {"Li": 1.81, "Y": 5.44}, "method": "Learned potentials made this structure. NEP89 quenched the two films, and PET-MAD relaxed them, and then, with every mass set to 25 u, melted the middle of the stack at 5000 K, held it at 3200 K for 4.5 ps, cooled it to 1400 K in 9 ps and then to 100 K, and relaxed it. r²SCAN at 500 eV (PAW, Γ point, dipole correction) then relaxed it for up to 12 steps, towards 0.12 eV/Å. Atoms tagged 0 stayed where the potentials put them, and those tagged 2 moved as one body. The undoped stacks' and crystalline oxides' values were calculated beforehand in the DFT code, with the same PAW files. A threshold shift is the vacuum step of a blank, which is the same stack with a layer of HfO₂, less this stack's.", "check_against_measurements": "This method missed its check: for six elements, differences between mean shifts were 0.32 V off, where 0.25 was allowed and predicting no change gives 0.44. That supports a large change's direction, and not its size. The other quantities are unchecked. No measured shift was compared for Li. Measured with Y alone, in other stacks: −0.14 V for 0.1 nm of its oxide, and −0.22 V for 0.7 nm (Zheng et al., IEEE Transactions on Electron Devices, 2022).", "limits": "There is no silicon channel, gate metal or fixed charge, and the layer was put at the interface by hand. The potentials have no explicit long-range electrostatics. PET-MAD's energies favour large dipoles more than r²SCAN's do, so it probably exaggerates differences between layers. The slab's free faces can set its gap. The melt's height is fixed by an assumed volume for each oxide, which the added thickness mostly repeats.", "note": "This is one small glass. Its step scatters from glass to glass by 0.6 to 1.2 V, depending on the layer, so only the mean of many is a prediction. A state's shares are as the DFT code divides it among the atoms, and another division would give other shares.", "zero_of_the_shifts": "The blank only adds HfO₂ to HfO₂, which should shift nothing, yet its vacuum step lies 0.26 ± 0.05 V from that of the stack with no layer, for an unknown cause. So the zero of these shifts is unsure by about that much, and those from the blank were mostly more negative than the measured ones.", "threshold_shift_of_all_cells_V": {"mean": -0.529, "standard_error": 0.073, "cells": 128, "mean_from_the_stack_with_no_layer": -0.265}, "r2SCAN": {"vacuum_step_hafnia_less_silica_eV": -2.241, "slab_gap_eV": 3.481, "highest_filled_state_shares": {"O": 0.94, "Si": 0.02, "Hf": 0.0, "Y": 0.03, "Li": 0.01}, "lowest_empty_state_shares": {"O": 0.4, "Si": 0.0, "Hf": 0.6, "Y": 0.0, "Li": 0.0}, "threshold_shift_V": -0.144, "largest_force_left_eV_per_angstrom": 0.12, "dopants": {"Li": {"effective_coordination_number": 2.5, "oxygen_bond_angstrom": 1.878, "share_of_its_oxygens_on_Si": 0.8, "share_of_its_oxygens_on_Hf": 0.2}, "Y": {"effective_coordination_number": 5.36, "oxygen_bond_angstrom": 2.274, "share_of_its_oxygens_on_Si": 0.68, "share_of_its_oxygens_on_Hf": 0.36}}, "Si_O_Si_bridges": 39, "oxygens_on_one_Si": 18, "O_O_bonds": 0}, "structure_from_the_learned_potentials": {"cell_angstrom": [10.5, 10.5, 29.0], "elements": "O Si Si Si O O O Si O O O Si Si O Si O Si Si Si O Si O O Si O O O Si Si O O O O O Si O O Si O O Si O O O O Si O O Si O O O O Si O Si O O O Si Si O O Si O O O O O O O O Hf O O Hf O O O O Hf O O Hf Hf O Hf O O O Hf O Hf O O O O O Hf O Hf O O O Hf O O Hf O O Hf Hf O O Hf O O O O Hf Hf O O O O Hf O Hf O O Hf O O O Hf O O O Hf O Hf O O Hf Y O O Y O O O O Y O O Li O O Li Y Y Y", "tags": "111000111110010001101110010110011100010110000011001010110000011100100001212122111212211222111112212121112212111121222211221111222212112222221121111111111111111111", "positions_angstrom": [[5.681, 4.396, 12.171], [5.948, 4.331, 10.611], [6.448, 7.218, 9.308], [1.159, 3.825, 6.08], [6.919, 7.622, 6.095], [6.469, 1.469, 6.317], [10.404, 4.246, 10.06], [10.165, 4.407, 11.685], [9.922, 0.373, 12.91], [2.097, 8.696, 12.997], [5.096, 7.501, 13.997], [8.874, 3.632, 6.405], [10.361, 4.846, 8.58], [3.996, 3.438, 14.75], [3.841, 4.795, 5.884], [1.033, 4.197, 7.666], [7.846, 0.888, 6.994], [7.079, 1.398, 9.951], [4.702, 9.8, 9.974], [4.77, 3.497, 5.484], [8.327, 6.626, 12.817], [10.106, 0.993, 10.276], [2.439, 0.767, 13.091], [8.081, 8.376, 6.979], [1.217, 0.791, 8.316], [9.673, 2.892, 12.096], [1.856, 8.238, 7.497], [2.463, 9.99, 12.099], [0.582, 10.45, 9.556], [8.982, 2.022, 6.698], [10.392, 9.069, 8.949], [6.612, 5.809, 10.132], [5.558, 8.394, 10.097], [4.03, 9.804, 11.471], [2.26, 1.358, 7.214], [3.602, 4.779, 7.483], [3.718, 9.927, 8.707], [9.433, 1.312, 11.734], [2.317, 4.683, 5.291], [7.849, 0.957, 11.322], [3.893, 2.668, 16.15], [7.567, 8.204, 8.539], [1.594, 2.268, 6.065], [10.159, 4.002, 5.454], [4.715, 6.122, 5.562], [6.066, 3.047, 6.368], [4.57, 9.987, 14.559], [6.882, 3.018, 10.146], [0.318, 7.854, 7.973], [0.245, 6.421, 8.746], [1.654, 10.017, 10.687], [8.157, 9.908, 6.438], [2.501, 1.811, 16.264], [4.162, 3.597, 8.425], [0.89, 4.998, 12.556], [4.855, 8.542, 15.208], [7.372, 3.883, 5.843], [3.384, 2.216, 8.026], [7.768, 0.681, 8.58], [3.17, 9.232, 7.331], [5.41, 7.195, 6.572], [4.424, 4.063, 9.941], [7.543, 7.753, 11.997], [2.924, 6.866, 16.518], [5.585, 6.609, 8.087], [2.811, 0.039, 6.437], [5.648, 0.606, 10.025], [9.612, 7.793, 6.852], [8.996, 4.578, 7.728], [4.389, 8.449, 6.64], [5.712, 3.369, 7.94], [2.561, 6.0, 15.25], [4.243, 10.434, 23.28], [9.717, 5.449, 16.644], [5.715, 10.436, 21.895], [3.034, 10.422, 19.522], [2.95, 8.692, 23.652], [8.235, 6.934, 21.701], [4.759, 8.052, 19.577], [7.517, 8.741, 19.914], [0.715, 1.421, 17.817], [8.239, 3.435, 21.702], [10.182, 10.155, 18.81], [4.243, 3.435, 23.283], [6.827, 5.188, 22.187], [4.056, 6.392, 17.578], [0.38, 5.362, 18.163], [5.71, 6.936, 21.893], [0.144, 1.684, 23.703], [0.144, 8.686, 23.706], [5.687, 1.601, 18.296], [10.04, 7.312, 18.795], [8.177, 3.426, 19.611], [7.077, 1.68, 20.111], [1.76, 5.277, 19.991], [2.99, 10.436, 21.694], [5.391, 8.684, 23.708], [2.086, 8.651, 20.058], [9.495, 3.435, 23.283], [4.269, 5.049, 19.69], [1.577, 5.189, 22.181], [1.75, 1.572, 19.878], [7.015, 6.809, 18.137], [1.308, 3.505, 18.095], [1.58, 1.687, 22.18], [0.459, 6.938, 21.89], [6.124, 5.257, 16.176], [6.83, 1.685, 22.188], [4.229, 1.845, 19.646], [7.16, 0.107, 18.063], [6.089, 8.787, 18.285], [8.353, 6.775, 19.647], [5.715, 3.436, 21.896], [6.999, 5.173, 20.064], [1.579, 8.688, 22.179], [0.464, 10.437, 21.889], [0.142, 5.186, 23.706], [5.388, 5.186, 23.709], [6.029, 8.425, 16.31], [2.941, 3.482, 19.462], [9.493, 6.936, 23.283], [8.241, 10.429, 21.702], [6.791, 3.383, 18.163], [7.283, 9.964, 14.165], [7.422, 5.892, 13.95], [8.478, 0.168, 19.565], [2.988, 3.438, 21.699], [9.498, 10.433, 23.282], [8.201, 5.188, 23.656], [8.204, 1.688, 23.658], [0.207, 8.752, 17.409], [2.948, 5.191, 23.652], [1.966, 10.229, 17.809], [8.93, 8.545, 16.602], [6.828, 8.686, 22.186], [2.983, 6.945, 21.697], [0.462, 3.438, 21.89], [2.951, 1.688, 23.651], [4.24, 6.937, 23.281], [5.392, 1.685, 23.709], [3.165, 6.892, 19.576], [9.426, 2.026, 18.892], [8.201, 8.685, 23.659], [5.661, 5.124, 18.098], [5.305, 5.195, 14.119], [0.026, 0.49, 16.209], [5.207, 1.677, 16.343], [7.992, 6.599, 15.953], [0.88, 8.568, 15.47], [4.674, 10.258, 18.333], [4.098, 3.53, 17.595], [3.439, 8.349, 16.045], [6.123, 9.154, 12.654], [9.457, 7.383, 13.798], [8.967, 5.504, 11.84], [6.089, 0.474, 15.178], [9.476, 4.962, 19.533], [1.735, 7.024, 17.677], [2.758, 2.641, 13.437], [9.336, 9.69, 14.601], [2.301, 10.292, 15.17], [1.134, 6.884, 13.771]]}, "structure_after_r2SCAN": {"cell_angstrom": [10.5, 10.5, 29.0], "elements": "O Si Si Si O O O Si O O O Si Si O Si O Si Si Si O Si O O Si O O O Si Si O O O O O Si O O Si O O Si O O O O Si O O Si O O O O Si O Si O O O Si Si O O Si O O O O O O O O Hf O O Hf O O O O Hf O O Hf Hf O Hf O O O Hf O Hf O O O O O Hf O Hf O O O Hf O O Hf O O Hf Hf O O Hf O O O O Hf Hf O O O O Hf O Hf O O Hf O O O Hf O O O Hf O Hf O O Hf Y O O Y O O O O Y O O Li O O Li Y Y Y", "tags": "111000111110010001101110010110011100010110000011001010110000011100100001212122111212211222111112212121112212111121222211221111222212112222221121111111111111111111", "positions_angstrom": [[5.721, 4.259, 12.125], [5.975, 4.273, 10.568], [6.472, 7.186, 9.301], [1.159, 3.825, 6.08], [6.919, 7.622, 6.095], [6.469, 1.469, 6.317], [10.446, 4.158, 10.019], [10.175, 4.293, 11.63], [9.95, 0.26, 12.858], [2.102, 8.564, 12.907], [5.182, 7.462, 13.652], [8.874, 3.632, 6.405], [10.361, 4.846, 8.58], [3.997, 3.212, 14.523], [3.841, 4.795, 5.884], [1.033, 4.197, 7.666], [7.846, 0.888, 6.994], [7.086, 1.349, 9.948], [4.701, 9.752, 9.954], [4.77, 3.497, 5.484], [8.382, 6.58, 12.636], [10.098, 0.966, 10.259], [2.444, 0.63, 13.04], [8.081, 8.376, 6.979], [1.217, 0.791, 8.316], [9.641, 2.808, 12.078], [1.856, 8.238, 7.497], [2.472, 9.876, 12.034], [0.582, 10.437, 9.536], [8.982, 2.022, 6.698], [10.392, 9.069, 8.949], [6.62, 5.759, 10.108], [5.561, 8.352, 10.073], [4.033, 9.716, 11.438], [2.26, 1.358, 7.214], [3.602, 4.779, 7.483], [3.718, 9.927, 8.707], [9.432, 1.226, 11.723], [2.317, 4.683, 5.291], [7.84, 0.866, 11.322], [3.968, 2.46, 15.928], [7.567, 8.204, 8.539], [1.594, 2.268, 6.065], [10.159, 4.002, 5.454], [4.715, 6.122, 5.562], [6.066, 3.047, 6.368], [4.708, 9.9, 14.401], [6.907, 2.96, 10.114], [0.318, 7.854, 7.973], [0.245, 6.421, 8.746], [1.662, 9.972, 10.641], [8.157, 9.908, 6.438], [2.673, 1.498, 16.178], [4.162, 3.597, 8.425], [0.912, 4.843, 12.506], [5.034, 8.421, 14.936], [7.372, 3.883, 5.843], [3.384, 2.216, 8.026], [7.768, 0.681, 8.58], [3.17, 9.232, 7.331], [5.41, 7.195, 6.572], [4.431, 4.038, 9.942], [7.71, 7.746, 11.767], [3.228, 6.67, 16.305], [5.585, 6.609, 8.087], [2.811, 0.039, 6.437], [5.667, 0.539, 10.054], [9.612, 7.793, 6.852], [8.996, 4.578, 7.728], [4.389, 8.449, 6.64], [5.712, 3.369, 7.94], [2.982, 5.811, 14.996], [4.41, 10.01, 22.99], [10.069, 5.277, 16.22], [5.882, 10.012, 21.605], [3.258, 9.929, 19.216], [3.117, 8.268, 23.362], [8.402, 6.51, 21.411], [4.716, 8.004, 19.429], [7.596, 8.304, 19.65], [0.862, 1.039, 17.651], [8.405, 3.011, 21.412], [10.345, 9.757, 18.637], [4.41, 3.011, 22.993], [6.994, 4.764, 21.897], [4.411, 6.335, 17.398], [0.569, 4.992, 17.83], [5.877, 6.512, 21.603], [0.311, 1.261, 23.413], [0.31, 8.262, 23.416], [5.872, 1.141, 17.973], [10.245, 6.869, 18.596], [8.293, 2.994, 19.321], [7.204, 1.236, 19.818], [1.896, 4.9, 19.708], [3.156, 10.012, 21.404], [5.558, 8.26, 23.418], [2.132, 8.232, 19.781], [9.662, 3.011, 22.993], [4.408, 4.732, 19.427], [1.743, 4.766, 21.891], [1.948, 1.152, 19.628], [7.162, 6.431, 17.876], [1.391, 3.112, 17.885], [1.747, 1.263, 21.89], [0.626, 6.514, 21.6], [6.285, 4.911, 15.926], [6.997, 1.261, 21.898], [4.392, 1.481, 19.246], [7.288, -0.375, 17.785], [6.148, 8.365, 17.994], [8.501, 6.36, 19.36], [5.882, 3.012, 21.606], [7.154, 4.769, 19.795], [1.746, 8.264, 21.888], [0.631, 10.013, 21.599], [0.308, 4.763, 23.416], [5.555, 4.762, 23.419], [6.211, 8.074, 16.003], [3.084, 3.11, 19.167], [9.66, 6.512, 22.993], [8.408, 10.005, 21.412], [6.898, 2.985, 17.899], [7.386, 9.859, 14.048], [7.402, 5.901, 13.735], [8.596, -0.285, 19.288], [3.154, 3.014, 21.409], [9.664, 10.009, 22.992], [8.368, 4.764, 23.366], [8.371, 1.264, 23.368], [0.388, 8.338, 17.271], [3.114, 4.767, 23.362], [2.102, 9.805, 17.576], [9.089, 8.226, 16.478], [6.995, 8.262, 21.896], [3.15, 6.521, 21.407], [0.629, 3.014, 21.6], [3.118, 1.264, 23.361], [4.407, 6.513, 22.991], [5.558, 1.261, 23.419], [3.311, 6.538, 19.328], [9.523, 1.586, 18.614], [8.368, 8.261, 23.369], [5.812, 4.738, 17.82], [5.273, 5.115, 13.978], [0.192, 0.204, 16.001], [5.348, 1.568, 16.111], [8.168, 6.33, 15.704], [1.044, 8.22, 15.362], [4.794, 9.892, 17.859], [4.096, 3.444, 17.289], [3.639, 8.171, 15.823], [6.288, 9.157, 12.432], [9.537, 7.243, 13.655], [8.994, 5.403, 11.72], [6.139, 0.54, 14.768], [9.543, 4.522, 19.027], [2.009, 6.626, 17.44], [2.808, 2.461, 13.238], [9.413, 9.494, 14.505], [2.4, 10.039, 15.039], [1.235, 6.69, 13.691]]}, "run_times": ["melt and quench of 2 cells with the learned potential PET-MAD, 64 runs (162 atoms): 1,920 to 5,790 s each on 4 vCPUs (AMD EPYC, Intel Xeon).", "r²SCAN relaxation, 128 runs (162 atoms): 92 to 1,271 s each on 16 vCPUs (AMD EPYC, Intel Xeon).", "HSE06 single point, 4 runs (162 atoms): 438 to 804 s each on 16 vCPUs (AMD EPYC, Intel Xeon)."]}